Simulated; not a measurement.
{"formula": "La4Ga3Sn", "space_group": "Pmm2", "property": "magnetic ground state among collinear orders", "method": {"name": "r²SCAN", "program": "dft", "known_error": "On metals with no moment on V to Ni or in an f shell in our tests, it told rightly whether a magnet has a net moment or is an antiferromagnet in 4 of 7, gave moments to 7 of 18 that have no magnetic order, and made weak magnets' moments several times too large. Its competing phases and elements may have used any of our builds. Put on one zero, their energies agreed within 0.13 meV per atom in nine of ten, but about one magnetic run in fifty ended in another state."}, "notes": ["The moments are spins alone, and a site's is that within a sphere whose radius is about 0.4 of its atom's shortest bond.", "A label such as La1 counts that element's sites, in the structure's order.", "The values with spin–orbit coupling rest on a further run, with no atom moved and the spins started along c. All the others leave it out.", "r²SCAN can give a metal moments that are too large, or that the real one lacks, and can choose the wrong order."], "caution": "Some of these results are doubtful; see the notes after them.", "values": {"magnetic_order": "antiferromagnetic", "kind_of_order_is_decided_in_this_method": false, "net_moment_μB_per_formula_unit": 0.0, "site_moments_μB": {"La1": [0.19, -0.19], "La2": [0.07, -0.07], "La3": [0.09, -0.09], "La4": [0.16, -0.16]}, "with_spin_orbit": {"sizes_of_spin_moments_μB": {"La": {"from": 0.07, "to": 0.19}}}, "without_it_on_the_same_k_points": {"sizes_of_spin_moments_μB": {"La": {"from": 0.07, "to": 0.19}}}, "list_of_orders": [{"order": "the ground state's order (spins opposed in all of the La1–La4 pairs at 9.64 Å)", "energy_meV_per_magnetic_atom": -1.1}, {"order": "spins opposed in half of the La1–La4 pairs at 9.64 Å (0.2 μB on only 3/4 of the La)", "energy_meV_per_magnetic_atom": -0.4}, {"order": "parallel spins (0.2 μB on only half of the La)", "energy_meV_per_magnetic_atom": 0}, {"order": "no moments", "energy_meV_per_magnetic_atom": 30}]}, "structure": {"cell": {"a": 4.319, "b": 4.657, "c": 11.653}, "sites": [["La", "1a", 0, 0, 0], ["La", "1b", 0, 0.5, 0.4892], ["La", "1c", 0.5, 0, 0.7082], ["La", "1d", 0.5, 0.5, 0.2193], ["Ga", "1a", 0, 0, 0.2882], ["Ga", "1b", 0, 0.5, 0.7735], ["Ga", "1c", 0.5, 0, 0.4223], ["Sn", "1d", 0.5, 0.5, 0.9231]], "relaxed_in": "r²SCAN", "starting_structure": "a calculated one from the Alexandria database"}, "ground_state": {"method": "r²SCAN", "program": "dft", "energy_above_hull_meV_per_atom": 21}, "notes_on_the_results": {"notes": ["By their coarse meshes of k-points, the list's energies can be several meV off.", "The magnetic order is undecided, since the lowest states are too close to rank with confidence. One of them has a net moment of 1.4 μB per formula unit, and the values are for another. Spins are parallel out to 9.31 Å, and opposed in all of the La1–La4 pairs at 9.64 Å and in none of the La1–La1 pairs at 9.81 Å. The spins form (001) layers 2.6 to 9.1 Å apart, two up and two down.", "This is the lowest state found from 11 collinear starts. The list's distances and energies, per magnetic atom, are from rougher runs with fewer k-points, on the structure relaxed from parallel spins. With the full k-points, and relaxed only where that promised a gain, this state lies 0.5 meV per magnetic atom below parallel spins. Relaxing this order promised next to no gain, so its structure is the one to which the parallel start relaxed. The atoms that count as magnetic here are half of the La."]}}